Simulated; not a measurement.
{"formula": "Yb2MgS4", "space_group": "Fd-3m", "property": "relaxed structure and formation energy", "method": {"name": "r²SCAN", "program": "our DFT code", "known_error": "On compounds other than oxides and halides in our tests, it missed measured formation enthalpies by 0.06 eV per atom and volumes by 1.6% on average. Its competing phases and elements may have used any of our builds. Put on one zero, their energies agreed within 0.13 meV per atom in nine of ten, but about one magnetic run in fifty ended in another state."}, "notes": ["A learned potential took the relaxation's first steps, and DFT finished it. No distortion of lower symmetry was looked for, except any that an order of spins or orbitals brings, so the crystal may be unstable against one.", "The values with spin–orbit coupling rest on a further run, with no atom moved and the spins started along c. All the others leave it out. In our tests on six compounds, our DFT code and VASP differed by 0.01 eV per atom on average in the coupling's effect on the formation energy.", "The hull is built from a list of measured and predicted phases of these elements, in the same method. Most of those were relaxed by a learned potential and then loosely by DFT, which in a few left the potential's cell as it was.", "The formation energy is relative to fcc Yb, hcp Mg and orthorhombic S₈.", "r²SCAN binds trivalent Yb too weakly, by about 0.6 eV for each Yb atom beyond its usual error, and divalent YbCl₂ by 0.4, in our tests against measurement. It also puts Yb's filled 4f levels too high, which narrows the gap of a compound of divalent Yb or closes it.", "Its gap is called direct or indirect in the zone of the magnetic cell, which is twice as large as the crystal's primitive cell and folds its bands.", "Beside the open 4f shell of trivalent Ce, Eu or Yb, the gap in r²SCAN usually opens at the 4f levels, and was 4 to 8 times too narrow in our tests on five oxides.", "r²SCAN can choose the wrong magnetic order, or give one to a crystal that really has none."], "caution": "Some of these results are doubtful; see the notes after them.", "structure": {"origin_choice": 2, "cell": {"a": 11.009}, "sites": [["Yb", "16c", 0, 0, 0], ["Mg", "8b", 0.375, 0.375, 0.375], ["S", "32e", 0.2453, 0.2453, 0.2453]], "relaxed_in": "r²SCAN", "before_relaxation": {"source": "a measured one from the Crystallography Open Database", "space_group": "Fd-3m", "origin_choice": 2, "cell": {"a": 10.957}, "sites": [["Yb", "16c", 0, 0, 0], ["Mg", "8b", 0.375, 0.375, 0.375], ["S", "32e", 0.248, 0.248, 0.248]]}}, "values": {"formation_energy_eV_per_atom": -1.914, "energy_above_hull_meV_per_atom": 57, "cohesive_energy_eV_per_atom": 4.42, "band_gap_eV": 0.11, "gap_is_direct": false, "least_direct_gap_eV": 0.2, "density_g_per_cm3": 4.96, "volume_Å3_per_atom": 23.83, "magnetic_order": "antiferromagnetic", "kind_of_order_is_decided_in_this_method": false, "net_moment_μB_per_formula_unit": 0.0, "formation_energy_with_spin_orbit_eV_per_atom": -1.943, "band_gap_with_spin_orbit_eV": 0.09, "dimensions_of_bonding": 3, "is_polar": false, "nearest_neighbours_Å": {"Mg–S": 2.47, "Yb–S": 2.7}, "neighbours": {"Yb": "6 S at 2.70 Å [YbS₆ octahedron]", "Mg": "4 S at 2.47 Å [MgS₄ tetrahedron]", "S": "1 Mg at 2.47 Å and 3 Yb at 2.70 Å"}, "shortest_distances_of_other_pairs_Å": {"Yb–Yb": 3.89}, "lowest_mixture_of_other_formulas": [{"formula": "Yb8S11", "space_group": "Cmcm", "share_of_atoms": 0.679, "formation_energy_eV_per_atom": -2.197, "structure_is_by_analogy": true}, {"formula": "MgS", "space_group": "Fm-3m", "share_of_atoms": 0.286, "formation_energy_eV_per_atom": -1.677, "structure_is_from": "the Materials Project"}, {"formula": "S", "share_of_atoms": 0.036}], "energy_above_that_mixture_meV_per_atom": 57}, "measured": ["Measured at an unlisted temperature: a = 10.957 Å (Comptes Rendus Hebdomadaires des Seances de l'Academie des Sciences 258, 2585, 1964; COD 1536470). The relaxed volume is 1.4% larger. In the measured cell, the relaxed fractional coordinates put every atom within 0.06 Å of its measured place.", "The measured magnetic order is antiferromagnetic, in an incommensurate pattern, by muon spin rotation, on a polycrystal (from the report “Geometrically Frustrated Magnetism in the Heisenberg Pyrochlore Antiferromagnets AYb2X4 (A = Cd and Mg, X = S and Se)”).", "A real order can be non-collinear, or repeat over a longer distance than any of the few arrangements that are calculated.", "Measured: band gap 2.5 eV (cubic).", "Measured: volume 23.49 Å³/atom (diffraction)."], "notes_on_the_results": {"notes": ["Through its 6 S, Yb shares edges with 6 Yb, and corners with 6 Mg. Through its 4 S, Mg shares corners with 12 Yb.", "Learned potentials relaxed some other structures of this formula and put them higher, and DFT didn't calculate them, so one may still be lower. The nearest is in space group Pnma, and is estimated to lie about 25 meV per atom higher.", "The relaxed crystal is itself among the listed phases, one from the Materials Project, and the Materials Project or the COD lists a sample in its space group.", "The magnetic order is undecided, since the states that were compared may fill their orbitals differently.", "Spin–orbit coupling changes the gap by at most a third, and on average narrows the direct gaps by under a third of the least one, so the bands are taken not to be inverted by it. Its band edges weren't searched for again with spin–orbit coupling, so its gap with that may be too wide."]}, "run_times": {"relaxation_and_ground_state": ["Our DFT code, r²SCAN single point, 5 runs (14 atoms): from 9 s (5×5×5 k-mesh, light settings) to 30 s (5×5×5 k-mesh, spin-polarised, light settings) on 4 vCPUs (AMD EPYC), summing to 84 s.", "Our DFT code, r²SCAN single point, 7 runs (spin-polarised): from 9 s (14 atoms, 5×5×5 k-mesh, light settings) to 57 s (28 atoms, 216 k-points) on 16 vCPUs (AMD EPYC), summing to 2.5 min.", "Our DFT code, r²SCAN relaxation, 2 runs (14 atoms, spin-polarised): 13 s (5×5×5 k-mesh, 5 steps) and 28 s (432 k-points, 3 steps) on 16 vCPUs (AMD EPYC).", "Our DFT code, r²SCAN single point with band energies, 3 runs (28 atoms, spin-polarised): from 27 s (36 k-points, bands at 12 k-points) to 1.7 min (216 k-points, bands at 64 k-points) on 16 vCPUs (AMD EPYC), summing to 3.3 min.", "Our DFT code, r²SCAN+SOC single point with band energies (28 atoms, 36 k-points, bands at 12 k-points): 83 s on 16 vCPUs (AMD EPYC).", "Together these used 2.2 vCPU-hours."]}}